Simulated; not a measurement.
{"formula": "Co3Al2Si", "space_group": "P4/mmm", "property": "surface energy and work function", "of": {"face": "(1 0 0)", "termination": "half a plane of Al2Si, with 3 Co at 1.40 Å beneath it as cut"}, "method": {"name": "r²SCAN on a slab", "program": "dft", "known_error": "In our r²SCAN tests on four faces of Fe and Ni, work functions were 0.25 to 1.0 eV too low, and Fe's mean surface energy matched measurement; other magnets' are untested."}, "notes": ["The slab was started in the crystal's magnetic order, and no other was tried at the face.", "The surface stress is rough: in our test on one face of a metal, it went from 0.8 to 1.9 N/m with the mesh and the thickness.", "The moments are sizes, for each element's outermost atoms, however deep those lie. Each is within a sphere whose radius is about 0.4 of its atom's shortest bond, so a change in that bond at the face changes the value by that alone.", "The cut leaves half of one plane on each side, and a face that ends in a whole plane can have very different values.", "The slab is bare and stoichiometric. A learned potential (PET-OMat) chose its cut and starting positions, from which r²SCAN relaxed it. A reconstruction may have been missed, and no other thickness was tried.", "The remaining notes are on the crystal's structure and ground state.", "r²SCAN puts the magnetic metals Cr, Fe and Co too low in energy beside many of their compounds, so one that has been made can seem unstable, most of all where that element is among its competing phases.", "r²SCAN can give a metal moments that are too large, or that the real one lacks, and can choose the wrong order."], "values": {"surface_energy_J_per_m2": 2.85, "work_function_eV": 4.13, "tensile_surface_stress_averaged_over_directions_N_per_m": 2.8, "outer_atoms_move_out_from_slab_middle_A": {"Al": -0.14, "Si": -0.29}, "moment_within_spheres_of_topmost_atoms_μB": {"Co": {"least": 0.11, "greatest": 0.72}}, "their_moment_within_spheres_in_the_crystal_μB": {"Co": 0.6}}, "structure": {"cell": {"a": 2.793, "c": 8.479}, "sites": [["Co", "1a", 0, 0, 0], ["Co", "2g", 0, 0, 0.3467], ["Al", "2h", 0.5, 0.5, 0.1679], ["Si", "1d", 0.5, 0.5, 0.5]], "relaxed_in": "r²SCAN", "starting_structure": "a calculated one from the Alexandria database", "slab": {"atoms": 48, "thickness_A": 11.2, "surface_cell": {"a": 5.59, "b": 8.48, "gamma": 90.0}}}, "ground_state": {"method": "r²SCAN", "program": "dft", "energy_above_hull_meV_per_atom": 10, "magnetic_order": "ferromagnetic"}, "notes_on_the_results": {"notes": ["The cut breaks 33.8 Co–Al (2.43 to 2.49 Å), 16.9 Al–Al (2.79 Å), 16.9 Co–Si (2.36 Å), 12.7 Co–Co (2.79 Å) and 8.4 Al–Si (2.82 Å) bonds per nm², for the two new faces together."]}, "run_times": {"this_property": ["The learned potential PET-OMat, first guess at the structure, which DFT may not use (6 atoms): 12 s on 4 vCPUs (AMD EPYC).", "The learned potential PET-OMat, screening and relaxations of candidate slabs, 3 runs (at most 96 atoms): from 30 s (1 face) to 1.7 min (14 faces) on 16 vCPUs, summing to 3.0 min.", "r²SCAN relaxation in a fixed cell (36 atoms, 52 k-points, spin-polarised, cell with vacuum, 6 steps): 6 s on one H100 GPU.", "r²SCAN single point (36 atoms, 100 k-points, spin-polarised, cell with vacuum): 2.0 min on 16 vCPUs (AMD EPYC).", "r²SCAN single point (6 atoms, 3,300 k-points, spin-polarised): 90 s on 4 vCPUs (Intel Xeon Platinum 8259CL).", "r²SCAN relaxation in a fixed cell, 3 runs (spin-polarised, cell with vacuum): from 20 s (12 atoms, 169 k-points, 5 steps) to 1.9 min (48 atoms, 35 k-points, 6 steps) on 16 vCPUs (AMD EPYC), summing to 2.9 min.", "r²SCAN single point, 6 runs (spin-polarised): from 12 s (6 atoms, 3,200 k-points) to 98 s (48 atoms, 70 k-points, cell with vacuum) on 16 vCPUs (AMD EPYC), summing to 3.7 min.", "Together these used 3.2 vCPU-hours and 6 s of an H100.", "These runs were for 4 cuts of its faces together."]}}